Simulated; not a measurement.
{"formula": "BaMgSe2", "space_group": "Cmcm", "property": "Seebeck coefficient against doping and temperature", "of": {"carriers": "electrons"}, "method": {"name": "Boltzmann equation at a constant relaxation time, on HSE06's bands with spin–orbit coupling, as our own script fitted them to its levels and r²SCAN's", "program": "The DFT code and BoltzTraP2 26.3.1", "known_error": "In our only tests with gaps over 1 eV in r²SCAN, on three oxides and TiCoSb, whose gaps reach 2.2 eV, it fell short of all 14 measured coefficients, typically by a third."}, "notes": ["BoltzTraP2 interpolated the bands from 240 k-points that symmetry leaves distinct, and misses further points near the edges by about 1 meV.", "Each mass is that of one parabolic band with as many electrons and the same conductivity or Seebeck coefficient.", "The values without an axis are for grains of all orientations side by side.", "While one sign of carrier conducts, the coefficient depends on how the relaxation time changes with energy, and not on its length. The second set of values has scattering in proportion to the density of states, which in doped crystals missed measurements by more, nearly always falling short, and sometimes had the wrong sign.", "The highest power factor is sought among the dopings of 10¹⁷ to 10²¹ per cm³ that give the coefficient the carriers' own sign, and leave the Fermi level within 0.5 eV of the gap.", "Doping only moves the Fermi level in the static crystal's bands, which is crude at 10²¹ per cm³. Phonon drag and polarons are left out, and whether the crystal can be so doped or so heated isn't calculated.", "The remaining notes are on the crystal's structure and ground state.", "The gap in r²SCAN+rVV10 is typically 20 to 30% too narrow, by our tests."], "caution": "Some of these results are doubtful; see the notes after them.", "values": {"net_doping_per_cm3": [1e+18, 1e+19, 1e+20, 1e+21], "seebeck_coefficient_microvolt_per_K": {"300 K": [-392, -203, -64, null], "600 K": [-484, -289, -118, null], "900 K": [-539, -342, -161, null]}, "seebeck_coefficient_with_scattering_by_density_of_states_microvolt_per_K": {"300 K": [-343, -159, -41, null], "600 K": [-434, -240, -80, null], "900 K": [-486, -290, -113, null]}, "seebeck_coefficient_by_axis_microvolt_per_K": {"a": {"300 K": [-393, -204, -65, null], "600 K": [-486, -291, -121, null], "900 K": [-542, -346, -165, null]}, "b": {"300 K": [-392, -202, -64, null], "600 K": [-483, -288, -117, null], "900 K": [-536, -340, -157, null]}, "c": {"300 K": [-392, -202, -63, null], "600 K": [-482, -286, -114, null], "900 K": [-534, -337, -155, null]}}, "conductivity_over_relaxation_time_1e18_per_ohm_m_s": {"300 K": [0.063, 0.63, 6.0, null], "600 K": [0.061, 0.61, 5.9, null], "900 K": [0.059, 0.59, 5.7, null]}, "conductivity_over_relaxation_time_by_axis_1e18_per_ohm_m_s": {"a": {"300 K": [0.087, 0.87, 8.3, null], "600 K": [0.085, 0.85, 8.3, null], "900 K": [0.083, 0.83, 8.2, null]}, "b": {"300 K": [0.062, 0.61, 5.8, null], "600 K": [0.059, 0.59, 5.6, null], "900 K": [0.057, 0.57, 5.5, null]}, "c": {"300 K": [0.041, 0.41, 3.8, null], "600 K": [0.039, 0.39, 3.7, null], "900 K": [0.037, 0.37, 3.5, null]}}, "fermi_level_above_the_conduction_band_bottom_eV": {"300 K": [-0.05, 0.02, 0.16, null], "600 K": [-0.16, -0.03, 0.15, null], "900 K": [-0.29, -0.11, 0.12, null]}, "conductivity_mass_in_electron_masses": {"300 K": [0.45, 0.45, 0.47, null], "600 K": [0.46, 0.46, 0.48, null], "900 K": [0.48, 0.48, 0.49, null]}, "seebeck_mass_in_electron_masses": {"300 K": [0.46, 0.46, 0.47, null], "600 K": [0.46, 0.47, 0.48, null], "900 K": [0.47, 0.47, 0.48, null]}, "highest_power_factor_over_relaxation_time_1e10_W_per_m_K2_s": {"300 K": 2.9, "600 K": 8.2, "900 K": 15}, "doping_at_that_power_factor_per_cm3": {"300 K": 3e+19, "600 K": 8e+19, "900 K": 2e+20}, "seebeck_coefficient_at_that_power_factor_microvolt_per_K": {"300 K": -130, "600 K": -132, "900 K": -130}, "gap_of_these_bands_eV": 2.72}, "structure": {"cell": {"a": 4.306, "b": 14.663, "c": 7.44}, "sites": [["Ba", "4c", 0, 0.3818, 0.25], ["Mg", "4c", 0, 0.1177, 0.25], ["Se", "4a", 0, 0, 0], ["Se", "4c", 0, 0.7117, 0.25]], "relaxed_in": "r²SCAN+rVV10", "starting_structure": "a calculated one, made by putting other elements into a structure from the Materials Project or the Crystallography Open Database and relaxing it with the learned potential PET-OMat"}, "ground_state": {"method": "r²SCAN+rVV10", "program": "dft", "energy_above_hull_meV_per_atom": 28, "magnetic_order": "none"}, "notes_on_the_results": {"notes": ["The bands are r²SCAN's, corrected by a fit to HSE06's own levels at 42 k-points. Near the edges the fit misses a point that is left out of it by about 1 meV, on average.", "The bands have a gap of 2.72 eV, against a gap of 2.32 eV in r²SCAN with spin–orbit coupling.", "Within 0.3 eV of their bottom, the conduction bands have minima at the zone-boundary point k = (0, 1, 0) (one valley). Here k is in the reciprocal axes of the conventional cell. Valleys with a barrier of under 15 meV between them count as one.", "A null Seebeck coefficient at one doping is where the Fermi level would lie over 0.5 eV beyond the gap, which wasn't calculated."]}, "run_times": {"this_property": ["r²SCAN single point, 2 runs (8 atoms): 9 s (48 k-points) and 11 s (160 k-points) on 4 vCPUs (AMD EPYC).", "r²SCAN single point with band energies, 2 runs (8 atoms, 48 k-points): 9 s (bands at 8 k-points) and 20 s (bands at 71 k-points) on 4 vCPUs (AMD EPYC).", "r²SCAN+SOC single point with band energies, 4 runs (8 atoms, 48 k-points): from 10 s (bands at 37 k-points) to 39 s (bands at 132 k-points) on 16 vCPUs, summing to 86 s.", "Gaussian-process model of a hybrid's correction to the bands, 3 runs: 1 to 2 s each on 4 vCPUs (AMD EPYC), summing to 4 s.", "HSE06+SOC single point with band energies, 2 runs (8 atoms, 36 k-points, light settings): 54 s (bands at 18 k-points) and 2.1 min (bands at 12 k-points) on 16 vCPUs.", "BoltzTraP2, band interpolation and Boltzmann transport (8 atoms, 7 bands, 240 irreducible k-points): 4 s on 4 vCPUs (AMD EPYC).", "BoltzTraP2, band interpolation and search for valleys (8 atoms, 7 bands, 240 irreducible k-points): 3 s on 4 vCPUs (AMD EPYC).", "Together these used 74 vCPU-minutes."]}}